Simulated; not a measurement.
{"formula": "BaMgRuP", "space_group": "P4/nmm", "property": "optical response and colour of a metal", "method": {"name": "r²SCAN+rVV10", "program": "dft", "known_error": "In our tests on 21 metals, its reflectance near 633 nm missed the measured one by 4 percentage points in the median, but by 19 to 28 in copper, TiN and AuAl₂, and in an earlier test by 38 in VN."}, "notes": ["The spectrum is that of independent particles, without local fields or spin–orbit coupling. The free electrons' damping isn't calculated, but taken as 0.1 eV. The transitions between bands are smeared by 0.1 eV, and their lifetimes, which would smooth peaks and dips, are left out.", "A reflectance is a flat surface's at normal incidence, and the colour is that of its mirror reflection in daylight. They and ε are means over polarisations. The film is free-standing and has that mean ε, and the sunlight is AM1.5G. The sphere is far smaller than the wavelength, and a value for a range is a mean over photon energy. The dip is the lowest clear local minimum from 390 to 750 nm, and its place is only rough.", "Local fields would change ε most for light polarised perpendicular to its layers.", "The lowest plasmon is taken as the first energy at which ε₁ rises through zero with an ε₂ under 2, or under 5 if that zero is sharp. The strongest peak of energy loss can lie far higher. Over 8 eV ε₁ often grazes zero, so the plasmon can be many eV wide, and another zero could have counted. Its energy hasn't been tested against measurement."], "values": {"unscreened_plasma_energy_of_free_electrons_eV": 3.77, "least_unscreened_plasma_energy_over_polarisations_eV": 1.31, "polarisation_of_plasmon_and_onset": "across c", "lowest_plasmon_eV": 9.58, "interband_onset_eV": null, "reflectance_percent": {"450 nm": 35, "550 nm": 41, "633 nm": 49, "650 nm": 49}, "permittivity_at_633_nm": {"ε1": -2.4, "ε2": 11}, "dip_in_reflectance": {"wavelength_nm": 460, "reflectance_percent": 35}, "interband_ε2": {"0.5 eV": 33, "0.75 eV": 24, "1 eV": 22, "1.25 eV": 17, "1.5 eV": 14, "2 eV": 10, "3 eV": 9.5, "5 eV": 5.0}, "plasmonic_quality_−ε1/ε2_at_633_nm": 0.23, "colour_CIELAB": {"L*": 71, "a*": 6, "b*": 7, "C*": 9}, "sunlight_absorbed_by_an_opaque_piece_percent": 47, "daylight_through_a_10_nm_film_percent": 47, "width_of_hyperbolic_range_eV": 0.0, "absorption_of_a_small_sphere_in_water_um2_per_um3": {"400 to 700 nm": 25, "700 to 1350 nm": 8.5}, "mean_interband_ε2_from_800_to_2500_nm": 21}, "structure": {"origin_choice": 2, "cell": {"a": 4.064, "c": 12.579}, "sites": [["Ba", "2c", 0.25, 0.25, 0.2747], ["Mg", "2a", 0.75, 0.25, 0], ["Ru", "2b", 0.75, 0.25, 0.5], ["P", "2c", 0.25, 0.25, 0.5907]], "relaxed_in": "r²SCAN+rVV10", "starting_structure": "a calculated one from the Alexandria database"}, "ground_state": {"method": "r²SCAN+rVV10", "program": "dft", "energy_above_hull_meV_per_atom": 125, "magnetic_order": "none"}, "notes_on_the_results": {"notes": ["The free electrons' plasma energy is 3.77 eV (4.5 across c and 1.3 along c). The plasmon is given for light polarised across c, where the crystal conducts best. That polarisation's ε₁ first rises through zero at 2.50 eV, but with an ε₂ of 7.1 that is too damped to count as a plasmon. The lowest zero that is sharp, or has little loss, is the plasmon at 9.58 eV.", "Up to 8 eV, the mean ε₂ of the transitions between bands has a local peak of 9.7 at 3.0 eV. For light polarised across c, the ε₂ of the transitions between bands is already over 1 at 0.3 eV, the lowest energy that is looked at, so no onset is given. A clear window, in which it stays under 1 just above the plasmon, is looked for only where the plasmon lies under 5 eV.", "At 633 nm, depending on the polarisation, it reflects 51% across c and 44% along c, a contrast of 7 points.", "Between 0.5 and 5 eV, a small sphere of it in water absorbs with its most prominent peak at 4.09 eV, where its cross-section for each volume is 69 μm² per μm³ and ε is −1.6 + 4.2i for the polarisation that absorbs most. The sphere's plasmon needs ε₁ near −3.5 and a small ε₂.", "From 5.02 eV to 6.49 eV, ε₁ is negative for one polarisation and positive for another, and that is the widest of several such stretches. But to count as hyperbolic it has to be larger in size than ε₂ in both, and no such range is 0.05 eV wide. Within that stretch it comes nearest at 5.70 eV, where ε is −1.3 + 3.9i across c and 1.9 + 5.6i along c."]}, "run_times": {"this_property": ["r²SCAN+rVV10 single point with independent-particle optics (8 atoms, 288 k-points, 122 bands, k·p interpolation between the k-points): 53 s on 4 vCPUs (AMD EPYC)."]}}